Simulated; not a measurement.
{"formula": "Cs3LaSb2O6", "space_group": "P-3m1", "property": "relaxed structure and formation energy", "method": {"name": "r²SCAN", "program": "dft", "known_error": "On oxides and halides in our tests, it missed measured formation enthalpies by 0.07 eV per atom and volumes by 1% on average. Its competing phases and elements may have used any of our builds. Put on one zero, their energies agreed within 0.13 meV per atom in nine of ten, but about one magnetic run in fifty ended in another state."}, "notes": ["A learned potential took the relaxation's first steps, and DFT finished it. No distortion of lower symmetry was looked for, except any that an order of spins or orbitals brings, so the crystal may be unstable against one.", "The values with spin–orbit coupling rest on a further run, with no atom moved. All the others leave it out.", "The hull is built from a list of measured and predicted phases of these elements, in the same method. Most of those were relaxed by a learned potential and then loosely by DFT, which in a few left the potential's cell as it was.", "A label such as Cs1 counts that element's sites, in the structure's order.", "The formation energy is relative to bcc Cs, double hcp La, rhombohedral Sb and O₂ molecules.", "Our list of phases has no other structure of this formula, so none was compared.", "The gap in r²SCAN is typically 20 to 30% too narrow, by our tests."], "values": {"formation_energy_eV_per_atom": -2.13, "energy_above_hull_meV_per_atom": 0, "cohesive_energy_eV_per_atom": 4.47, "band_gap_eV": 3.42, "gap_is_direct": true, "least_direct_gap_eV": 3.42, "density_g_per_cm3": 5.16, "volume_Å3_per_atom": 23.54, "magnetic_order": "none", "formation_energy_with_spin_orbit_eV_per_atom": -2.126, "band_gap_with_spin_orbit_eV": 3.37, "least_direct_gap_with_spin_orbit_eV": 3.37, "dimensions_of_bonding": 3, "is_polar": false, "nearest_neighbours_Å": {"Sb–O": 1.94, "La–O": 2.43, "Cs–O": 3.21}, "neighbours": {"Cs1": "6 O at 3.24 Å", "Cs2": "9 O (6 at 3.21 and 3 at 3.23 Å)", "La": "6 O at 2.43 Å [LaO₆ octahedron]", "Sb": "3 O at 1.94 Å [SbO₃ trigonal pyramid]", "O": "1 Sb at 1.94 Å, 1 La at 2.43 Å and 4 Cs (2 at 3.21, 1 at 3.23 and 1 at 3.24 Å)"}, "shortest_distances_of_other_pairs_Å": {"Cs–Sb": 3.65, "Cs–La": 3.93}, "lowest_mixture_of_other_formulas": [{"formula": "Cs4Sb2O5", "space_group": "Pnma", "share_of_atoms": 0.655, "formation_energy_eV_per_atom": -1.652, "structure_is_by_analogy": true}, {"formula": "La3SbO7", "space_group": "Cmcm", "share_of_atoms": 0.306, "formation_energy_eV_per_atom": -3.158, "structure_is_from": "the Materials Project"}, {"formula": "CsSb2", "space_group": "C2/m", "share_of_atoms": 0.024, "formation_energy_eV_per_atom": -0.461, "structure_is_by_analogy": true}, {"formula": "CsSbO2", "space_group": "C2/c", "share_of_atoms": 0.016, "formation_energy_eV_per_atom": -1.635, "structure_is_from": "the Materials Project"}], "energy_above_that_mixture_meV_per_atom": -46}, "structure": {"cell": {"a": 6.403, "c": 7.954}, "sites": [["Cs", "1a", 0, 0, 0], ["Cs", "2d", "1/3", "2/3", 0.3327], ["La", "1b", 0, 0, 0.5], ["Sb", "2d", "1/3", "2/3", 0.7914], ["O", "6i", 0.1784, 0.8216, 0.6772]], "relaxed_in": "r²SCAN", "before_relaxation": {"source": "a calculated one from the Alexandria database", "space_group": "P-3m1", "cell": {"a": 6.473, "c": 8.045}, "sites": [["Cs", "1a", 0, 0, 0], ["Cs", "2d", "1/3", "2/3", 0.332], ["La", "1b", 0, 0, 0.5], ["Sb", "2d", "1/3", "2/3", 0.7884], ["O", "6i", 0.177, 0.823, 0.6758]]}}, "notes_on_the_results": {"notes": ["Through its 6 O, La shares corners with 6 Sb. Through its 3 O, Sb shares corners with 3 La. That count leaves out Cs.", "The relaxed crystal is itself among the listed phases, one from Alexandria.", "No moments survive from a start with parallel spins.", "The band gap is direct, at Γ. The conduction bands are as low at K, to within 0.01 eV."]}, "run_times": {"relaxation_and_ground_state": ["The learned potential PET-MAD, first guess at the structure, which DFT may not use (12 atoms): 20 s on 4 vCPUs (AMD EPYC).", "r²SCAN single point, 3 runs (12 atoms): from 6 s (18 k-points) to 15 s (144 k-points) on 4 vCPUs (Intel Xeon), summing to 31 s.", "r²SCAN relaxation (12 atoms, 36 k-points, 5 steps): 12 s on 4 vCPUs (Intel Xeon).", "r²SCAN single point with band energies, 2 runs (12 atoms, 36 k-points): 19 s (bands at 32 k-points) and 20 s (bands at 52 k-points) on 4 vCPUs (Intel Xeon).", "r²SCAN+SOC single point with band energies (12 atoms, 18 k-points, bands at 9 k-points): 12 s on 16 vCPUs (Intel Xeon).", "Together these used 10 vCPU-minutes."]}}